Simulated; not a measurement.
{"formula": "Sr3InCrO6", "space_group": "R-3c", "property": "band gap and magnetic moments under pressure", "method": {"name": "r²SCAN+U (U = 1 eV on Cr), from cells of slightly less and more volume with the shape and atoms relaxed, at 0 K", "program": "dft", "known_error": "In our tests of r²SCAN on nine mostly stiff crystals without moments, the gap's dE/d ln V was on average 1.0 eV from the measured one and its dE/dP 7 meV per GPa, though a soft crystal's error per GPa can be many times that, and those tests say nothing of a magnet's slopes."}, "notes": ["The remaining notes are on the crystal's structure and ground state.", "In our tests on oxides, the gap in r²SCAN with a U missed measured ones by 0.5 eV on average, and was about as often too wide as too narrow.", "r²SCAN+U can choose the wrong magnetic order, or give one to a crystal that really has none."], "values": {"gap_slope_with_pressure_meV_per_GPa": 29.4, "gap_slope_with_log_volume_eV": -3.5, "least_direct_gap_slope_with_log_volume_eV": -3.86, "log_moment_slope_with_log_volume": 0.11, "hydrostatic_bulk_modulus_GPa": 119}, "structure": {"cell": {"a": 9.693, "c": 11.171}, "sites": [["Sr", "18e", 0.366, 0, 0.25], ["In", "6a", 0, 0, 0.25], ["Cr", "6b", 0, 0, 0], ["O", "36f", 0.0206, 0.1728, 0.3886]], "relaxed_in": "r²SCAN+U (U = 1 eV on Cr)", "starting_structure": "a calculated one from the Materials Cloud three-dimensional crystals database, as copied in the data set Massive Atomic Diversity"}, "ground_state": {"method": "r²SCAN+U", "program": "dft", "energy_above_hull_meV_per_atom": 0, "band_gap_eV": 2.64, "magnetic_order": "antiferromagnetic"}, "notes_on_the_results": {"notes": ["With 2% less and more volume (steps of 0.02 in ln V), and the shape and atoms relaxed, in the same magnetic order, the pressure changes by +2.49 and −2.28 GPa, which is a bulk modulus of 119 GPa. Each 1% of volume changes a by 0.37% and c by 0.26%.", "The r²SCAN+U gap changes by +70 meV when squeezed and by −70 meV when stretched, so dE/d ln V is −3.50 eV and dE/dP is 29.4 meV per GPa.", "The least direct gap changes by +77 meV when squeezed and by −77 meV when stretched, so its dE/d ln V is −3.86 eV and its dE/dP is 32.4 meV per GPa.", "The integral of the spin density's size, which is 0.29 μB per atom, changes by −0.22% when squeezed and by +0.23% when stretched, so d ln m/d ln V is 0.11."]}, "run_times": {"this_property": ["r²SCAN+U relaxation in a fixed cell, 5 runs (22 atoms, 128 k-points, spin-polarised): from 21 s (2 steps) to 38 s (4 steps) on 16 vCPUs (AMD EPYC), summing to 2.2 min.", "r²SCAN+U single point with band energies, 3 runs (22 atoms, 128 k-points, bands at 28 k-points, spin-polarised): 20 s each on 16 vCPUs (AMD EPYC), summing to 60 s.", "Together these used 51 vCPU-minutes."]}}